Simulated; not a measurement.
{"formula": "CeRhSn2", "space_group": "Cmcm", "property": "magnetic moments under pressure", "method": {"name": "r²SCAN, from cells of slightly less and more volume with the shape and atoms relaxed, at 0 K", "program": "dft", "known_error": "In our tests of r²SCAN on three strongly magnetic metals, the net moment's fall with pressure was within 12% of the measured one in two of them, but three times too small in YFe₂, and in 29 crystals whose d ln m/d ln V was 1 or more, another meta-GGA found no magnetic order in half, and typically differed by a factor of two in the rest."}, "notes": ["The values leave out spin–orbit coupling.", "The remaining notes are on the crystal's structure and ground state.", "r²SCAN leaves the 4f electron of trivalent Ce at the Fermi level, which can make an insulator a metal. A partly filled 4f shell has several states in r²SCAN, and a calculation can end in one that is up to 0.1 eV per atom above the lowest.", "r²SCAN can give a metal moments that are too large, or that the real one lacks, and can choose the wrong order."], "caution": "Some of these results are doubtful; see the notes after them.", "structure": {"cell": {"a": 4.628, "b": 17.093, "c": 9.646}, "sites": [["Ce", "4a", 0, 0, 0], ["Ce", "4c", 0, 0.2052, 0.25], ["Rh", "8f", 0, 0.3532, 0.5046], ["Sn", "4c", 0, 0.4086, 0.25], ["Sn", "4c", 0, 0.5738, 0.25], ["Sn", "8f", 0, 0.198, 0.5889]], "relaxed_in": "r²SCAN", "starting_structure": "a calculated one from the Materials Project"}, "values": {"log_moment_slope_with_log_volume": 0.59, "hydrostatic_bulk_modulus_GPa": 89.6}, "ground_state": {"method": "r²SCAN", "program": "dft", "energy_above_hull_meV_per_atom": 0, "magnetic_order": "antiferromagnetic", "kind_of_order_is_decided_in_this_method": false}, "notes_on_the_results": {"notes": ["With 2% less and more volume (steps of 0.02 in ln V), and the shape and atoms relaxed, in the same magnetic order, the pressure changes by +1.88 and −1.71 GPa, which is a bulk modulus of 89.6 GPa. Each 1% of volume changes a by 0.40%, b by 0.32% and c by 0.28%.", "The integral of the spin density's size, which is 0.28 μB per atom, changes by −1.21% when squeezed and by +1.14% when stretched, so d ln m/d ln V is 0.59.", "Its elastic constants didn't settle whether the structure is mechanically stable, and these results are for it with its symmetry kept.", "The remaining notes are on the crystal's structure and ground state.", "Learned potentials relaxed some other structures of this formula and put them higher, and DFT didn't calculate them, so one may still be lower.", "The magnetic order is undecided, since the lowest states are too close to rank with confidence."]}, "run_times": {"this_property": ["r²SCAN relaxation in a fixed cell, with its SCF unconverged, 7 runs (32 atoms, 126 k-points, spin-polarised): 18 to 59 min each on 16 vCPUs, summing to 3.7 h.", "r²SCAN relaxation in a fixed cell, 7 runs (32 atoms, 126 k-points, spin-polarised): from 2.7 h (3 steps) to 4.7 h (5 steps) on 32 vCPUs (Intel Xeon), summing to 26 h.", "Together these used 879 vCPU-hours."]}}